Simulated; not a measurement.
{"formula": "Y2Pd4InGa3", "space_group": "P-4m2", "property": "optical response and colour of a metal", "method": {"name": "r²SCAN", "program": "dft", "known_error": "In our tests on 21 metals, its reflectance near 633 nm missed the measured one by 4 percentage points in the median, but by 19 to 28 in copper, TiN and AuAl₂, and in an earlier test by 38 in VN."}, "notes": ["The spectrum is that of independent particles, without local fields or spin–orbit coupling. The free electrons' damping isn't calculated, but taken as 0.1 eV. The transitions between bands are smeared by 0.1 eV, and their lifetimes, which would smooth peaks and dips, are left out.", "A reflectance is a flat surface's at normal incidence, and the colour is that of its mirror reflection in daylight. They and ε are means over polarisations. The film is free-standing and has that mean ε, and the sunlight is AM1.5G. The sphere is far smaller than the wavelength, and a value for a range is a mean over photon energy. The dip is the lowest clear local minimum from 390 to 750 nm, and its place is only rough.", "The lowest plasmon is taken as the first energy at which ε₁ rises through zero with an ε₂ under 2, or under 5 if that zero is sharp. The strongest peak of energy loss can lie far higher. Over 8 eV ε₁ often grazes zero, so the plasmon can be many eV wide, and another zero could have counted. Its energy hasn't been tested against measurement."], "structure": {"cell": {"a": 4.091, "c": 11.316}, "sites": [["Y", "2g", 0, 0.5, 0.2466], ["Pd", "1a", 0, 0, 0], ["Pd", "1b", 0.5, 0.5, 0], ["Pd", "2g", 0, 0.5, 0.6548], ["In", "1c", 0.5, 0.5, 0.5], ["Ga", "1d", 0, 0, 0.5], ["Ga", "2g", 0, 0.5, 0.871]], "relaxed_in": "r²SCAN", "starting_structure": "a calculated one from the Alexandria database"}, "values": {"unscreened_plasma_energy_of_free_electrons_eV": 4.86, "least_unscreened_plasma_energy_over_polarisations_eV": 3.97, "polarisation_of_plasmon_and_onset": "across c", "lowest_plasmon_eV": 13.06, "interband_onset_eV": null, "reflectance_percent": {"450 nm": 39, "550 nm": 54, "633 nm": 65, "650 nm": 67}, "permittivity_at_633_nm": {"ε1": -8.6, "ε2": 9.7}, "dip_in_reflectance": {"wavelength_nm": 460, "reflectance_percent": 39}, "interband_ε2": {"0.5 eV": 90, "0.75 eV": 47, "1 eV": 31, "1.25 eV": 28, "1.5 eV": 16, "2 eV": 9.1, "3 eV": 8.3, "5 eV": 6.1}, "plasmonic_quality_−ε1/ε2_at_633_nm": 0.89, "colour_CIELAB": {"L*": 79, "a*": 5, "b*": 16, "C*": 17}, "sunlight_absorbed_by_an_opaque_piece_percent": 35, "daylight_through_a_10_nm_film_percent": 44, "width_of_hyperbolic_range_eV": 0.0, "absorption_of_a_small_sphere_in_water_um2_per_um3": {"400 to 700 nm": 27, "700 to 1350 nm": 4.6}, "mean_interband_ε2_from_800_to_2500_nm": 38}, "ground_state": {"method": "r²SCAN", "program": "dft", "energy_above_hull_meV_per_atom": 34, "magnetic_order": "none"}, "notes_on_the_results": {"notes": ["The free electrons' plasma energy is 4.86 eV (5.2 across c and 4.0 along c). The plasmon is given for light polarised across c, where the crystal conducts best. That polarisation's ε₁ first rises through zero at 5.67 eV, but with an ε₂ of 4.7 that is too damped to count as a plasmon. With such a loss a zero counts only if its width is under a fifth of its energy, and this one's width is more than that energy. The lowest zero that is sharp, or has little loss, is the plasmon at 13.06 eV.", "Up to 8 eV, the mean ε₂ of the transitions between bands has a local peak of 11 at 3.6 eV. For light polarised across c, the ε₂ of the transitions between bands is already over 1 at 0.3 eV, the lowest energy that is looked at, so no onset is given. A clear window, in which it stays under 1 just above the plasmon, is looked for only where the plasmon lies under 5 eV.", "Between 0.5 and 5 eV, a small sphere of it in water absorbs with its most prominent peak at 2.36 eV, where its cross-section for each volume is 34 μm² per μm³ and ε is −1.7 + 5.1i for the polarisation that absorbs most. By 5 eV that cross-section has risen further, to 79. The sphere's plasmon needs ε₁ near −3.5 and a small ε₂.", "From 2.48 eV to 3.83 eV, ε₁ is negative for one polarisation and positive for another, and that is the widest of several such stretches. But to count as hyperbolic it has to be larger in size than ε₂ in both, and no such range is 0.05 eV wide. Within that stretch it comes nearest at 2.57 eV, where ε is −2.1 + 8.8i across c and 1.3 + 5.2i along c."]}, "run_times": {"this_property": ["r²SCAN single point with independent-particle optics (10 atoms, 324 k-points, 162-point k-mesh for the optics, 162 bands, k·p interpolation between the k-points): 2.2 min on 4 vCPUs (AMD EPYC)."]}}